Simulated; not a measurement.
{"formula": "TaNiP8", "space_group": "P-31c", "property": "surface energy and work function", "of": {"face": "(1 0 -1 1)", "terminations": ["2 P, with P at 0.16 Å beneath it as cut", "3 P, with P at 0.19 Å beneath it as cut"]}, "method": {"name": "r²SCAN on a slab", "program": "dft", "known_error": "In our r²SCAN tests, work functions were 0.2 eV too low on average and up to 0.7 (37 faces of 16 crystals), and five elements' mean surface energies within 21% of measurement; compounds' are untested."}, "notes": ["The slab has no spin, so any moment that Ni would take up at the face is left out.", "The surface stress is rough: in our test on one face of a metal, it went from 0.8 to 1.9 N/m with the mesh and the thickness.", "The cut breaks 7.6 P–P (2.23 to 2.25 Å), 6.1 Ta–P (2.57 to 2.59 Å) and 3.1 Ni–P (2.31 Å) bonds per nm², for the two new faces together.", "The slab's two sides differ, so its energy and stress are their means, and any pair of numbers is in the order of the terminations.", "The slab is bare and stoichiometric. A learned potential (PET-OMat) chose its cut and starting positions, from which r²SCAN relaxed it, with its middle held. A reconstruction may have been missed, and no other thickness was tried.", "The values leave out spin–orbit coupling."], "values": {"mean_surface_energy_J_per_m2": 1.24, "work_function_eV": [4.83, 5.12], "mean_tensile_surface_stress_averaged_over_directions_N_per_m": 1.3, "outer_atoms_move_out_from_slab_middle_A": [{"P": -0.26}, {"P": -0.13}]}, "structure": {"cell": {"a": 6.292, "c": 8.872}, "sites": [["Ta", "2c", "1/3", "2/3", 0.25], ["Ni", "2b", 0, 0, 0], ["P", "4f", "1/3", "2/3", 0.5396], ["P", "12i", 0.0483, 0.3198, 0.6521]], "relaxed_in": "r²SCAN", "starting_structure": "a guess, made by putting other elements into another crystal's structure, and relaxing or resizing it with learned potentials", "slab": {"atoms": 60, "thickness_A": 13.9, "surface_cell": {"a": 6.29, "b": 10.88, "gamma": 73.2}}}, "ground_state": {"method": "r²SCAN", "program": "dft", "energy_above_hull_meV_per_atom": 36, "magnetic_order": "none"}, "notes_on_the_results": {"notes": ["Relaxing forms new P–P bonds of 2.35 Å in place of severed ones.", "Another cut of this face gives 1.27 J/m², as the mean of its two sides."]}, "run_times": {"this_property": ["The learned potential PET-OMat, first guess at the structure, which DFT may not use (20 atoms): 9 s on 4 vCPUs (AMD EPYC).", "The learned potential PET-OMat, screening and relaxations of candidate slabs, 4 runs: from 43 s (at most 112 atoms, 1 face) to 3.9 min (at most 112 atoms, 12 faces) on 16 vCPUs, summing to 7.4 min.", "r²SCAN relaxation in a fixed cell, 5 runs (cell with vacuum): from 19 s (40 atoms, 36 k-points, 5 steps) to 3.2 min (60 atoms, 24 k-points, 8 steps) on 16 vCPUs, summing to 7.2 min.", "r²SCAN single point, 9 runs: from 7 s (20 atoms, 648 k-points) to 5.3 min (80 atoms, 45 k-points, cell with vacuum) on 16 vCPUs, summing to 13 min.", "Together these used 7.3 vCPU-hours.", "These runs were for 5 cuts of its faces together."]}}